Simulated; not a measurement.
{"material": "amorphous Na₃₄Al₃₁Si₂₀Mg₁₅ oxide", "nominal_atomic_percent": {"Al": 14.19, "Mg": 6.86, "Na": 15.56, "O": 54.23, "Si": 9.15}, "how_its_cells_were_made": "The learned potential PET-MAD-S 1.6 cooled 6 melts of about 101 atoms (starting temperature 3900 to 4200 K) at 85 to 92 K/ps, with its pressure corrected to DFT's, to 45% of their starting temperature, and then to 300 K in a few ps. VASP, in r²SCAN+rVV10 without spin, then relaxed each glass's atoms and volume at 0 K. Springs kept the hot anions from pairing. So fast a quench leaves more disorder than a real glass has, and the composition may really crystallise or unmix.", "cell": "Number 4 of 6. One cell's values scatter about the glass's.", "atoms_in_the_cell": {"Al": 14, "Mg": 7, "Na": 16, "O": 56, "Si": 10}, "structure": {"method": "A learned potential's quench, last relaxed in r²SCAN+rVV10 by our DFT code.", "cubic_cell_side_angstrom": 10.935, "positions_angstrom": {"Al": [[3.42, 8.29, 8.62], [7.25, 0.64, 8.43], [2.27, 1.25, 3.8], [2.2, 2.29, 8.16], [5.87, 7.64, 7.25], [8.28, 1.43, 5.63], [6.77, 6.76, 1.53], [0.71, 7.24, 9.0], [9.56, 6.06, 2.55], [5.01, 2.78, 8.24], [6.31, 8.83, 9.84], [7.67, 9.56, 6.35], [7.14, 10.55, 3.56], [0.22, 0.8, 6.1]], "Mg": [[1.83, 9.47, 5.92], [6.53, 7.79, 3.95], [4.17, 6.46, 5.6], [0.95, 6.14, 5.11], [3.66, 0.06, 10.36], [4.34, 10.81, 7.42], [6.95, 0.74, 0.49]], "Na": [[4.72, 8.95, 1.63], [10.78, 10.37, 3.5], [9.5, 7.77, 4.75], [9.21, 3.29, 10.43], [3.01, 6.61, 0.7], [8.7, 6.69, 8.89], [6.71, 4.7, 5.3], [0.05, 4.2, 7.76], [0.97, 8.91, 0.72], [9.08, 1.57, 2.34], [1.07, 10.71, 8.94], [5.18, 2.21, 4.17], [8.8, 9.21, 0.86], [9.56, 3.69, 4.43], [6.12, 5.3, 9.57], [4.14, 5.01, 3.03]], "O": [[7.14, 1.14, 4.38], [2.71, 6.52, 4.22], [1.09, 1.35, 2.55], [5.67, 1.19, 8.02], [5.01, 1.11, 0.37], [1.91, 10.93, 0.23], [1.75, 3.55, 9.32], [0.91, 8.32, 4.42], [8.13, 0.21, 6.93], [5.4, 6.87, 2.59], [8.23, 3.06, 6.27], [3.61, 0.31, 3.14], [8.06, 2.14, 8.81], [7.64, 10.71, 1.96], [10.78, 7.01, 1.44], [6.63, 7.42, 8.8], [10.43, 10.79, 1.19], [2.79, 2.75, 4.52], [6.71, 8.13, 0.45], [6.95, 5.19, 0.75], [0.0, 10.04, 6.79], [4.19, 7.16, 7.49], [3.35, 8.97, 4.63], [9.89, 1.28, 4.99], [6.14, 6.95, 5.66], [6.29, 3.91, 7.74], [1.75, 4.66, 6.11], [5.3, 3.42, 1.7], [8.82, 4.59, 8.39], [10.26, 5.76, 4.11], [3.15, 1.02, 8.78], [4.4, 4.57, 5.27], [9.74, 4.81, 1.23], [3.52, 3.04, 7.17], [4.44, 0.28, 5.56], [6.09, 9.38, 7.08], [10.58, 8.71, 9.11], [8.86, 8.39, 7.0], [0.72, 1.83, 7.39], [7.53, 4.05, 3.15], [4.85, 3.38, 9.92], [8.14, 7.09, 2.66], [4.54, 9.22, 9.73], [5.6, 9.64, 3.62], [2.56, 8.28, 2.12], [2.99, 2.84, 0.73], [10.76, 6.01, 9.86], [2.25, 7.51, 9.67], [1.5, 0.27, 5.05], [0.37, 7.35, 7.2], [7.19, 10.42, 9.77], [1.39, 4.85, 0.65], [7.93, 9.35, 4.63], [0.46, 2.27, 0.24], [7.62, 2.56, 0.88], [2.75, 9.52, 7.6]], "Si": [[4.59, 2.67, 0.42], [3.06, 3.79, 5.73], [2.34, 8.0, 3.66], [10.9, 5.69, 0.51], [6.98, 3.81, 1.67], [0.78, 0.8, 1.05], [1.66, 3.36, 10.91], [7.87, 3.45, 7.83], [10.35, 8.71, 7.48], [4.27, 10.32, 4.28]]}}, "density": {"method": "The volume that VASP's r²SCAN+rVV10 gave after the learned potential's quench.", "known_error": "It was 4% from the measured density (root mean square) in 45 oxide glasses and dense films.", "g_per_cm3": 2.66}, "thermal_conductivity": {"method": "Calculated by the harmonic theory of Allen and Feldman, in r²SCAN+rVV10 without spin, by our plane-wave PAW DFT code. That relaxed the cell's atoms again at its volume, to 0.003 eV/Å, and found its force constants by perturbation theory, at 500 eV and Γ. They were interpolated to 4×4×4 wavevectors, with the long-ranged forces of the Born charges. A mode's diffusivity sums its couplings to the others by the heat flux, and we gave that sum's delta function a Gaussian's standard deviation of 1.2 meV, which is four spacings of the lower half of the modes. The modes have Bose–Einstein statistics, and the structure is frozen at every temperature. Anharmonicity, the long free paths of sound waves, any electrons' heat and a film's interfaces are left out.", "known_error": "It usually reads low, and it failed its check on films. For about 55 bulk oxide glasses at room temperature, it gave a median 0.8 of the measured value, and 0.65 to 1.1 for eight in ten. About a quarter of those were measured as diffusivities, which we multiplied by our own heat capacities. For 19 oxide and nitride films the median was 0.8 too, but that range was 0.5 to 1.6, and it predicted the changes between one laboratory's films no better than assuming none. In–Zn and In–Ga–Zn oxides read 0.45 to 0.75, and no oxide of Hf or Zr could be checked. Other temperatures are nearly unchecked, and the cold values can be much lower still, as Si₃N₄'s was at 100 K.", "at_300_k_w_per_m_k": 0.914, "along_x_y_and_z_at_300_k_w_per_m_k": [0.941, 0.894, 0.908], "by_temperature_w_per_m_k": {"100 K": 0.478, "150 K": 0.66, "200 K": 0.778, "250 K": 0.858, "300 K": 0.914, "400 K": 0.986, "500 K": 1.03, "600 K": 1.05}}, "dielectric_response": {"method": "Perturbation theory in r²SCAN+rVV10 by our DFT code, on a shifted 2×2×2 mesh, with the ions' part from the harmonic modes at Γ. One soft mode can dominate that part in a cell.", "known_error": "These weren't themselves checked against measurements. In 356 oxide cells both constants were a median 2% above those of a method in VASP, whose static constant erred by about 25% against measured oxides. That one was 1.6 to 1.8 times too high for five of nine films with much La or Zr, and only 0.4 to 0.6 of the four highest measured constants, those of Nb₂O₅, SrTa₂O₆, LaLuO₃ and a bismuth borate.", "electronic_dielectric_constant": 2.45, "static_dielectric_constant": 7.28, "mean_born_charges_e": {"Al": 2.45, "Mg": 1.93, "Na": 1.08, "O": -1.68, "Si": 2.88}}, "run_times": ["r²SCAN+rVV10 relaxation, perturbation theory with a field and Allen–Feldman sums in our DFT code (103 atoms): 531 s on 16 vCPUs (AMD EPYC)."]}